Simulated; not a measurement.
{"formula": "BaPa2O6", "space_group": "P-3m1", "property": "relaxed structure and formation energy", "method": {"name": "r²SCAN", "program": "dft", "known_error": "On compounds of Pa to Cm in our tests, with or without rVV10, it missed over 50 measured formation enthalpies by 0.07 to 0.08 eV per atom and 147 volumes by 2.2% on average. Its competing phases and elements may have used any of our builds. Put on one zero, their energies agreed within 0.13 meV per atom in nine of ten, but about one magnetic run in fifty ended in another state."}, "notes": ["A learned potential took the relaxation's first steps, and DFT finished it. No distortion of lower symmetry was looked for, except any that an order of spins or orbitals brings, so the crystal may be unstable against one.", "The values with spin–orbit coupling rest on a further run, with no atom moved. All the others leave it out. With Pa to Cm we haven't tested the coupling's effect on the formation energy against measurement, and it can differ much between functionals and between programs.", "The hull is built from a list of measured and predicted phases of these elements, in the same method. Most of those were relaxed by a learned potential and then loosely by DFT, which in a few left the potential's cell as it was.", "In our tests the cohesive energies of Th to Cm missed by up to 1 eV per atom.", "A label such as O1 counts that element's sites, in the structure's order.", "The formation energy is relative to bcc Ba, tetragonal Pa and O₂ molecules.", "Few compounds of Pa have been made, so a missing competing phase is likelier than usual.", "Protactinium has no stable isotope, so this crystal is radioactive.", "Where empty 5f levels set the gap, that in r²SCAN can be far narrower than a hybrid functional's, and we haven't tested it against measurement.", "With spin–orbit coupling a gap in r²SCAN is usually too narrow, so it needn't be nearer the real one than the gap without."], "structure": {"cell": {"a": 3.967, "c": 9.801}, "sites": [["Ba", "1a", 0, 0, 0], ["Pa", "2d", "1/3", "2/3", 0.3429], ["O", "2c", 0, 0, 0.2994], ["O", "2d", "1/3", "2/3", 0.1364], ["O", "2d", "1/3", "2/3", 0.5731]], "relaxed_in": "r²SCAN", "before_relaxation": {"source": "a guess, made by putting other elements into another crystal's structure, and relaxing or resizing it with learned potentials", "space_group": "P-3m1", "cell": {"a": 3.962, "c": 9.829}, "sites": [["Ba", "1a", 0, 0, 0], ["Pa", "2d", "1/3", "2/3", 0.343], ["O", "2c", 0, 0, 0.2996], ["O", "2d", "1/3", "2/3", 0.1366], ["O", "2d", "1/3", "2/3", 0.5724]]}}, "values": {"formation_energy_eV_per_atom": -3.792, "energy_above_hull_meV_per_atom": 0, "cohesive_energy_eV_per_atom": 7.33, "band_gap_eV": 3.55, "gap_is_direct": false, "least_direct_gap_eV": 3.67, "density_g_per_cm3": 8.64, "volume_Å3_per_atom": 14.84, "magnetic_order": "none", "formation_energy_with_spin_orbit_eV_per_atom": -3.81, "band_gap_with_spin_orbit_eV": 3.3, "least_direct_gap_with_spin_orbit_eV": 3.43, "dimensions_of_bonding": 3, "is_polar": false, "nearest_neighbours_Å": {"Pa–O": 2.02, "Ba–O": 2.65}, "neighbours": {"Ba": "8 O (6 at 2.65 and 2 at 2.93 Å)", "Pa": "8 O at 2.02 to 2.43 Å [PaO₈ cube]", "O1": "3 Pa at 2.33 Å and 1 Ba at 2.93 Å", "O2": "1 Pa at 2.02 Å and 3 Ba at 2.65 Å", "O3": "4 Pa (1 at 2.26 and 3 at 2.43 Å)"}, "shortest_distances_of_other_pairs_Å": {"Pa–Pa": 3.84, "Ba–Ba": 3.97}, "lowest_mixture_of_other_formulas": [{"formula": "BaPa4O11", "space_group": "P6_322", "share_of_atoms": 0.593, "formation_energy_eV_per_atom": -3.82, "structure_is_by_analogy": true}, {"formula": "Ba2Pa2O7", "space_group": "Imma", "share_of_atoms": 0.407, "formation_energy_eV_per_atom": -3.695, "structure_is_by_analogy": true}], "energy_above_that_mixture_meV_per_atom": -24}, "notes_on_the_results": {"notes": ["Through its 8 O, Ba shares edges with 6 Ba and 6 Pa. Through its 8 O, Pa shares edges with 3 Ba and 9 Pa.", "Another structure of this formula, one from our own calculations in space group C2/m, lies 1 meV per atom below the crystal, which counts as a tie, and has nearly the same volume.", "The relaxed crystal is itself among the listed phases, one built by analogy with a form of SrPa₂O₆.", "No moments survive from a start with parallel spins.", "The band gap is indirect, from a point near k = (0, 0.28, 0.02) to a point near k = (0.22, 0.22, 0.47). The least direct gap lies at a point near k = (0.3, 0.08, 0.09). Here k is in the reciprocal axes of the conventional cell."]}, "run_times": {"relaxation_and_ground_state": ["The learned potential PET-MAD, first guess at the structure, which DFT may not use (9 atoms): 13 s on 4 vCPUs (Intel Xeon).", "r²SCAN single point, 3 runs (9 atoms): from 4 s (50 k-points) to 9 s (400 k-points) on 4 vCPUs (AMD EPYC), summing to 19 s.", "r²SCAN relaxation (9 atoms, 72 k-points, 7 steps): 9 s on 4 vCPUs (AMD EPYC).", "r²SCAN single point with band energies, 3 runs (9 atoms, 72 k-points): from 7 s (bands at 65 k-points) to 11 s (bands at 79 k-points) on 4 vCPUs (AMD EPYC), summing to 26 s.", "r²SCAN+SOC single point with band energies (9 atoms, 50 k-points, bands at 12 k-points): 6 s on 4 vCPUs (AMD EPYC).", "r²SCAN+SOC single point with band energies (9 atoms, 50 k-points, with a search for the band edges over many further k-points): 7 s on 16 vCPUs (AMD EPYC).", "Together these used 6.7 vCPU-minutes."]}}